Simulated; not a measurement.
{"formula": "PtAuBi4", "space_group": "P2_1/c", "property": "relaxed structure and formation energy", "method": {"name": "r²SCAN+rVV10", "program": "dft"}, "notes": ["A learned potential took the relaxation's first steps, and DFT finished it. No distortion of lower symmetry was looked for, except any that an order of spins or orbitals brings, so the crystal may be unstable against one.", "The values with spin–orbit coupling rest on a further run, with no atom moved. All the others leave it out. In our tests on four compounds of Pb, formation energies lay 0.12 eV per atom below measured enthalpies on average without the coupling, and 0.03 below with it.", "The hull is built from a list of measured and predicted phases of these elements, in the same method. Most of those were relaxed by a learned potential and then loosely by DFT, which in a few left the potential's cell as it was.", "In our tests the cohesive energies of 22 transition metals missed by 0.4 eV per atom on average, and a compound carries its elements' errors in proportion.", "Without spin–orbit coupling, which lowers free atoms of Tl, Pb, Bi and Po, the cohesive energy is too high.", "The states at the Fermi level are averaged over about 0.1 eV.", "A label such as Bi1 counts that element's sites, in the structure's order.", "The formation energy is relative to fcc Pt, fcc Au and rhombohedral Bi.", "Our list of phases has no other structure of this formula, so none was compared."], "values": {"formation_energy_eV_per_atom": -0.131, "energy_above_hull_meV_per_atom": 8, "cohesive_energy_eV_per_atom": 3.48, "band_gap_eV": 0.0, "states_at_fermi_level_per_eV_per_atom": 0.5, "unenhanced_sommerfeld_coefficient_mJ_per_K2_per_mol_of_atoms": 1.17, "density_g_per_cm3": 12.75, "volume_Å3_per_atom": 26.65, "magnetic_order": "none", "formation_energy_with_spin_orbit_eV_per_atom": -0.085, "band_gap_with_spin_orbit_eV": 0.0, "states_at_fermi_level_with_spin_orbit_per_eV_per_atom": 0.45, "dimensions_of_bonding": 3, "is_polar": false, "nearest_neighbours_Å": {"Pt–Bi": 2.77, "Au–Bi": 2.85}, "neighbours": {"Pt": "6 Bi (2 at 2.77, 2 at 2.79 and 2 at 2.80 Å) [octahedron, angles 84 to 96°]", "Au": "6 Bi (2 at 2.85, 2 at 2.87 and 2 at 2.90 Å) [octahedron, angles 84 to 96°]", "Bi1": "2 Pt at 2.79 and 2.80 Å, 1 Au at 2.90 Å and 1 Bi at 3.05 Å", "Bi2": "1 Pt at 2.77 Å, 2 Au at 2.85 and 2.87 Å and 1 Bi at 3.04 Å"}, "lowest_mixture_of_other_formulas": [{"formula": "AuBi2", "space_group": "Pa-3", "share_of_atoms": 0.5, "formation_energy_eV_per_atom": -0.003, "structure_is_by_analogy": true}, {"formula": "PtBi2", "space_group": "Pbca", "share_of_atoms": 0.5, "formation_energy_eV_per_atom": -0.274, "structure_is_from": "the Materials Project"}], "energy_above_that_mixture_meV_per_atom": 8}, "structure": {"cell": {"a": 6.836, "b": 6.841, "c": 6.84, "beta": 90.16}, "sites": [["Pt", "2a", 0, 0, 0], ["Au", "2d", 0.5, 0, 0.5], ["Bi", "4e", 0.1206, 0.1322, 0.6334], ["Bi", "4e", 0.3649, 0.6257, 0.6233]], "relaxed_in": "r²SCAN+rVV10", "before_relaxation": {"source": "a calculated one from the Alexandria database", "space_group": "P2_1/c", "cell": {"a": 6.944, "b": 6.94, "c": 6.934, "beta": 90.33}, "sites": [["Pt", "2a", 0, 0, 0], ["Au", "2d", 0.5, 0, 0.5], ["Bi", "4e", 0.1202, 0.1329, 0.6346], ["Bi", "4e", 0.3633, 0.626, 0.6224]]}}, "notes_on_the_results": {"notes": ["The relaxed crystal is itself among the listed phases, one from Alexandria.", "No lower state came from starting with parallel spins."], "on_the_method": {"known_error": "On compounds with a large volume per atom in our tests, it missed measured formation enthalpies by 0.06 eV per atom and volumes by 1.7% on average. Its competing phases and elements may have used any of our builds. Put on one zero, their energies agreed within 0.13 meV per atom in nine of ten, but about one magnetic run in fifty ended in another state."}}, "run_times": {"relaxation_and_ground_state": ["The learned potential PET-MAD, first guess at the structure, which DFT may not use (12 atoms): 19 s on 4 vCPUs (AMD EPYC).", "r²SCAN+rVV10 single point, 2 runs (12 atoms): 20 s (96 k-points, light settings) and 26 s (36 k-points, spin-polarised) on 4 vCPUs (AMD EPYC).", "r²SCAN+rVV10 single point, 3 runs (12 atoms): from 10 s to 30 s (both of those: 96 k-points, spin-polarised, light settings) on 16 vCPUs, summing to 56 s.", "r²SCAN+rVV10 relaxation (12 atoms, 128 k-points, 5 steps): 25 s on 16 vCPUs (AMD EPYC).", "r²SCAN+rVV10 single point with band energies (12 atoms, 128 k-points, bands at 209 k-points): 61 s on 16 vCPUs (Intel Xeon).", "r²SCAN+rVV10 single point with density of states (12 atoms, 54 k-points, 432-point k-mesh for the density of states): 14 s on 16 vCPUs (Intel Xeon).", "r²SCAN+rVV10+SOC single point with density of states (12 atoms, 54 k-points, 432-point k-mesh for the density of states): 44 s on 16 vCPUs (AMD EPYC).", "Together these used 58 vCPU-minutes."]}}